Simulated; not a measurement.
{"material": "amorphous SiO₂/largely crystalline HfO₂ with an oxide layer of 75% Ga and 25% C", "family": "dipole layers between amorphous silica and largely crystalline hafnia", "design": {"dopant": "C", "codopant": "Ga", "share": 75}, "added_cations_1e14_per_cm2": {"C": 1.81, "Ga": 5.44}, "method": "Learned potentials made this structure. NEP89 quenched the two films, and PET-MAD relaxed them, and then, with every mass set to 25 u, melted the middle of the stack at 5000 K, held it at 3200 K for 4.5 ps, cooled it to 1400 K in 9 ps and then to 100 K, and relaxed it. r²SCAN at 500 eV (PAW, Γ point, dipole correction) then relaxed it for up to 12 steps, towards 0.12 eV/Å. Atoms tagged 0 stayed where the potentials put them, and those tagged 2 moved as one body. The undoped stacks' and crystalline oxides' values were calculated beforehand in the DFT code, with the same PAW files. A threshold shift is the vacuum step of a blank, which is the same stack with a layer of HfO₂, less this stack's. In trials with C alone, no chain of bonds joined the silica to the hafnia in 12 of 16 cells. The shift of such a cell is that of two separate faces with the oxide between them, and not of a bonded gate stack. About half of the carbon was free CO₂.", "check_against_measurements": "This method missed its check: for six elements, differences between mean shifts were 0.32 V off, where 0.25 was allowed and predicting no change gives 0.44. That supports a large change's direction, and not its size. The other quantities are unchecked. No measured shift was compared for C. No measured shift was compared for Ga.", "limits": "There is no silicon channel, gate metal or fixed charge, and the layer was put at the interface by hand. The potentials have no explicit long-range electrostatics. PET-MAD's energies favour large dipoles more than r²SCAN's do, so it probably exaggerates differences between layers. The slab's free faces can set its gap. The melt's height is fixed by an assumed volume for each oxide, which the added thickness mostly repeats.", "note": "This is one small glass. Its step scatters from glass to glass by 0.6 to 1.2 V, depending on the layer, so only the mean of many is a prediction. A state's shares are as the DFT code divides it among the atoms, and another division would give other shares.", "zero_of_the_shifts": "The blank only adds HfO₂ to HfO₂, which should shift nothing, yet its vacuum step lies 0.26 ± 0.05 V from that of the stack with no layer, for an unknown cause. So the zero of these shifts is unsure by about that much, and those from the blank were mostly more negative than the measured ones.", "threshold_shift_of_all_cells_V": {"mean": 0.051, "standard_error": 0.082, "cells": 126, "mean_from_the_stack_with_no_layer": 0.314}, "r2SCAN": {"vacuum_step_hafnia_less_silica_eV": 1.35, "slab_gap_eV": 2.126, "highest_filled_state_shares": {"O": 0.95, "Si": 0.0, "Hf": 0.05, "Ga": 0.0, "C": 0.0}, "lowest_empty_state_shares": {"O": 0.58, "Si": 0.41, "Hf": 0.0, "Ga": 0.0, "C": 0.0}, "threshold_shift_V": -3.01, "largest_force_left_eV_per_angstrom": 1.895, "dopants": {"C": {"effective_coordination_number": 2.0, "oxygen_bond_angstrom": 1.149, "share_of_its_oxygens_on_Si": 0.0, "share_of_its_oxygens_on_Hf": 0.0}, "Ga": {"effective_coordination_number": 3.99, "oxygen_bond_angstrom": 1.858, "share_of_its_oxygens_on_Si": 0.2, "share_of_its_oxygens_on_Hf": 0.75}}, "Si_O_Si_bridges": 44, "oxygens_on_one_Si": 7, "O_O_bonds": 0}, "structure_from_the_learned_potentials": {"cell_angstrom": [10.5, 10.5, 29.0], "elements": "O O O O O O Si O O O O Si O Si O O O O O O Si Si O O O Si O O Si Si O O Si O O O Si Si O O O Si O Si O Si O O O O O Si Si Si O O Si Si O Si O Si O Si O O O Si O O O Si O Hf Hf O O Hf O Hf Hf O O Hf O O Hf O O O O O Hf Hf Hf O O O O O O Hf O Hf O O O Hf O Hf O Hf Hf Hf O O Hf O O O O O O Hf O O O O O O O O Hf O O O Hf Hf O O Hf Hf O O Ga O C Ga O O Ga Ga Ga O O O O O Ga C O O O O O", "tags": "011100101001001010101011100101000010110010110100011001110010010011011101122211221122222221111111222122221222111221111121211112221121122121222111111111111111111111111", "positions_angstrom": [[5.513, 0.102, 5.55], [9.768, 0.615, 9.909], [10.015, 6.641, 12.304], [6.03, 6.823, 10.424], [1.048, 9.253, 6.313], [4.401, 6.578, 8.438], [4.195, 4.197, 9.367], [0.268, 1.223, 5.508], [9.88, 0.526, 17.708], [9.171, 1.807, 7.495], [7.974, 6.078, 5.38], [4.434, 1.548, 13.575], [6.774, 4.021, 6.359], [9.333, 6.546, 8.122], [8.08, 0.849, 11.905], [2.059, 8.61, 8.627], [9.435, 9.134, 11.924], [5.366, 3.629, 8.44], [9.627, 6.536, 9.723], [2.837, 3.448, 9.0], [5.099, 7.713, 9.416], [8.251, 4.642, 6.159], [4.273, 4.975, 10.725], [7.778, 7.665, 13.599], [4.351, 3.154, 13.833], [6.03, 10.327, 8.564], [4.247, 4.987, 6.396], [6.338, 0.277, 10.059], [10.263, 1.562, 8.647], [2.365, 8.738, 10.197], [8.074, 7.434, 7.567], [4.642, 2.486, 6.141], [9.298, 1.867, 5.874], [9.106, 3.44, 5.437], [0.315, 0.795, 12.333], [2.879, 0.58, 6.049], [6.526, 0.361, 11.69], [0.293, 6.432, 10.882], [4.71, 0.629, 8.023], [7.489, 8.835, 5.453], [2.97, 0.991, 13.031], [4.408, 0.924, 6.433], [1.431, 7.598, 10.87], [1.867, 0.966, 11.85], [7.22, 0.104, 7.51], [5.486, 4.315, 14.042], [5.75, 8.758, 8.326], [9.016, 5.047, 7.548], [2.831, 7.26, 6.492], [1.952, 2.442, 11.153], [2.147, 10.213, 10.831], [1.318, 0.357, 6.429], [1.547, 7.996, 7.219], [1.477, 3.526, 10.066], [1.904, 6.998, 15.607], [1.126, 5.01, 10.641], [7.268, 7.373, 6.134], [4.265, 6.544, 6.816], [6.165, 9.45, 12.289], [5.257, 3.793, 6.828], [1.049, 0.831, 7.966], [5.287, 5.99, 11.655], [5.643, 7.14, 6.174], [7.098, 10.354, 5.898], [5.515, 1.446, 12.342], [3.958, 8.421, 10.303], [0.276, 7.023, 7.502], [9.521, 0.22, 11.502], [6.018, 4.889, 12.569], [0.218, 3.011, 9.219], [8.124, 0.929, 5.236], [9.334, 7.937, 13.052], [4.201, 4.774, 17.977], [0.444, 1.859, 23.333], [0.445, 7.114, 23.331], [5.697, 3.012, 23.754], [5.65, 1.873, 19.939], [5.741, 3.308, 18.537], [9.198, 8.263, 23.756], [9.195, 9.698, 22.227], [9.021, 3.648, 18.522], [9.101, 10.083, 20.098], [2.189, 8.261, 23.757], [7.444, 7.115, 23.336], [7.444, 0.609, 21.747], [3.944, 0.609, 21.744], [2.194, 4.448, 22.234], [5.695, 8.263, 23.764], [9.195, 5.821, 23.705], [8.946, 2.748, 16.435], [6.598, 1.394, 17.468], [2.398, 7.156, 19.737], [3.475, 5.945, 16.286], [0.43, 0.083, 19.286], [7.213, 0.485, 19.636], [7.55, 3.715, 10.304], [7.448, 3.336, 21.94], [3.944, 5.86, 21.749], [0.448, 5.852, 21.752], [5.516, 4.512, 20.102], [0.446, 3.326, 21.942], [3.944, 7.111, 23.336], [5.692, 0.571, 23.701], [2.193, 9.696, 22.226], [1.842, 1.624, 19.255], [0.444, 8.576, 21.933], [2.197, 5.819, 23.706], [5.696, 4.452, 22.23], [3.864, 7.29, 17.702], [3.946, 0.722, 19.591], [5.948, 8.528, 15.322], [5.694, 9.7, 22.232], [9.198, 4.45, 22.233], [7.755, 7.77, 18.728], [6.049, 7.031, 19.315], [9.471, 7.497, 19.638], [2.362, 3.413, 18.399], [5.538, 9.912, 20.17], [2.192, 3.008, 23.762], [0.41, 3.485, 17.862], [3.945, 3.334, 21.945], [4.078, 10.024, 17.851], [2.184, 4.596, 19.973], [4.31, 6.133, 19.573], [4.02, 2.26, 18.124], [9.193, 0.569, 23.7], [3.945, 8.583, 21.947], [0.444, 0.602, 21.748], [8.635, 7.661, 16.843], [9.541, 4.782, 20.018], [7.443, 5.862, 21.752], [1.077, 8.976, 17.881], [5.64, 10.305, 16.503], [9.195, 3.011, 23.759], [5.693, 5.821, 23.704], [8.186, 2.247, 19.425], [7.445, 1.865, 23.329], [0.512, 6.295, 19.736], [7.444, 8.583, 21.945], [2.193, 0.566, 23.698], [3.943, 1.861, 23.33], [0.315, 7.786, 16.425], [2.351, 9.799, 20.017], [9.214, 3.67, 11.917], [2.823, 8.605, 18.536], [2.257, 4.328, 16.401], [8.37, 3.692, 11.124], [7.943, 8.537, 15.375], [9.55, 5.229, 15.446], [4.685, 7.072, 12.665], [8.064, 4.217, 15.806], [0.464, 4.675, 16.396], [8.432, 1.054, 16.742], [7.095, 9.522, 18.11], [6.778, 3.684, 14.721], [4.81, 0.731, 14.923], [9.909, 8.339, 14.542], [1.481, 10.062, 15.319], [5.887, 8.17, 13.499], [1.296, 0.708, 15.295], [0.421, 6.169, 17.662], [4.847, 5.492, 14.948], [1.122, 1.848, 15.267], [7.706, 10.365, 15.561], [7.346, 4.461, 17.633]]}, "structure_after_r2SCAN": {"cell_angstrom": [10.5, 10.5, 29.0], "elements": "O O O O O O Si O O O O Si O Si O O O O O O Si Si O O O Si O O Si Si O O Si O O O Si Si O O O Si O Si O Si O O O O O Si Si Si O O Si Si O Si O Si O Si O O O Si O O O Si O Hf Hf O O Hf O Hf Hf O O Hf O O Hf O O O O O Hf Hf Hf O O O O O O Hf O Hf O O O Hf O Hf O Hf Hf Hf O O Hf O O O O O O Hf O O O O O O O O Hf O O O Hf Hf O O Hf Hf O O Ga O C Ga O O Ga Ga Ga O O O O O Ga C O O O O O", "tags": "011100101001001010101011100101000010110010110100011001110010010011011101122211221122222221111111222122221222111221111121211112221121122121222111111111111111111111111", "positions_angstrom": [[5.513, 0.102, 5.55], [9.794, 0.62, 9.897], [10.059, 6.557, 12.22], [6.118, 6.76, 10.301], [1.048, 9.253, 6.313], [4.401, 6.578, 8.438], [4.199, 4.161, 9.38], [0.268, 1.223, 5.508], [10.262, -0.031, 16.925], [9.171, 1.807, 7.495], [7.974, 6.078, 5.38], [4.535, 1.533, 13.402], [6.774, 4.021, 6.359], [9.333, 6.546, 8.122], [8.142, 0.775, 11.922], [2.059, 8.61, 8.627], [9.494, 9.052, 11.749], [5.366, 3.629, 8.44], [9.652, 6.514, 9.698], [2.837, 3.448, 9.0], [5.132, 7.694, 9.407], [8.251, 4.642, 6.159], [4.318, 4.937, 10.721], [7.911, 7.56, 13.497], [4.518, 3.152, 13.571], [6.03, 10.327, 8.564], [4.247, 4.987, 6.396], [6.468, 0.276, 9.998], [10.263, 1.562, 8.647], [2.403, 8.695, 10.195], [8.074, 7.434, 7.567], [4.642, 2.486, 6.141], [9.298, 1.867, 5.874], [9.106, 3.44, 5.437], [0.347, 0.732, 12.324], [2.879, 0.58, 6.049], [6.612, 0.271, 11.63], [0.338, 6.383, 10.837], [4.71, 0.629, 8.023], [7.489, 8.835, 5.453], [3.031, 1.013, 12.932], [4.408, 0.924, 6.433], [1.488, 7.53, 10.825], [1.884, 0.922, 11.817], [7.22, 0.104, 7.51], [5.798, 4.162, 13.778], [5.75, 8.758, 8.326], [9.016, 5.047, 7.548], [2.831, 7.26, 6.492], [1.917, 2.385, 11.09], [2.163, 10.17, 10.8], [1.318, 0.357, 6.429], [1.547, 7.996, 7.219], [1.473, 3.497, 10.038], [2.164, 6.845, 15.072], [1.161, 4.974, 10.589], [7.268, 7.373, 6.134], [4.265, 6.544, 6.816], [6.231, 9.318, 12.103], [5.257, 3.793, 6.828], [1.049, 0.831, 7.966], [5.447, 5.905, 11.555], [5.643, 7.14, 6.174], [7.098, 10.354, 5.898], [5.548, 1.366, 12.132], [3.993, 8.387, 10.299], [0.276, 7.023, 7.502], [9.567, 0.157, 11.478], [6.3, 4.772, 12.299], [0.216, 3.024, 9.168], [8.124, 0.929, 5.236], [9.427, 7.884, 12.933], [4.518, 4.48, 17.385], [0.786, 1.439, 22.746], [0.787, 6.694, 22.745], [6.039, 2.592, 23.168], [6.081, 1.627, 19.391], [6.077, 3.07, 17.948], [9.54, 7.843, 23.169], [9.537, 9.279, 21.641], [9.486, 3.037, 18.001], [9.279, 9.379, 19.443], [2.532, 7.841, 23.171], [7.786, 6.695, 22.75], [7.786, 0.19, 21.16], [4.286, 0.189, 21.158], [2.537, 4.028, 21.648], [6.037, 7.843, 23.177], [9.537, 5.401, 23.118], [9.391, 2.361, 15.786], [7.119, 1.207, 17.076], [2.691, 6.81, 19.323], [3.713, 5.787, 15.798], [0.627, -0.108, 18.742], [7.582, 0.244, 19.066], [7.622, 3.316, 10.153], [7.79, 2.916, 21.353], [4.287, 5.441, 21.163], [0.79, 5.432, 21.165], [5.837, 4.199, 19.522], [0.788, 2.906, 21.356], [4.286, 6.692, 22.749], [6.034, 0.152, 23.115], [2.536, 9.277, 21.64], [2.159, 1.319, 18.608], [0.786, 8.156, 21.346], [2.539, 5.399, 23.119], [6.038, 4.032, 21.644], [4.099, 7.019, 17.28], [4.271, 0.441, 19.085], [6.02, 8.358, 15.179], [6.036, 9.28, 21.645], [9.54, 4.03, 21.647], [8.119, 7.655, 18.587], [6.355, 6.756, 18.848], [9.764, 6.828, 19.199], [2.724, 3.074, 17.707], [5.935, 9.628, 19.58], [2.535, 2.588, 23.176], [0.755, 3.246, 17.254], [4.287, 2.915, 21.359], [4.341, 9.732, 17.42], [2.535, 4.185, 19.333], [4.639, 5.828, 19.052], [4.424, 1.905, 17.551], [9.536, 0.149, 23.113], [4.288, 8.163, 21.36], [0.786, 0.182, 21.161], [8.952, 7.401, 16.61], [9.931, 4.187, 19.457], [7.786, 5.442, 21.165], [1.384, 8.687, 17.495], [5.9, 10.168, 16.188], [9.537, 2.591, 23.173], [6.035, 5.401, 23.118], [9.287, 1.452, 18.985], [7.787, 1.446, 22.742], [0.891, 5.781, 19.167], [7.786, 8.163, 21.358], [2.535, 0.147, 23.112], [4.286, 1.442, 22.744], [0.59, 7.612, 16.032], [2.628, 9.558, 19.514], [9.188, 3.67, 11.811], [3.074, 8.289, 18.169], [2.565, 4.119, 15.772], [8.388, 3.496, 11.0], [8.006, 8.318, 15.362], [9.81, 4.977, 14.912], [4.837, 6.955, 12.57], [8.444, 3.853, 15.339], [0.775, 4.497, 15.824], [8.84, 0.685, 16.077], [7.363, 9.279, 17.505], [7.022, 3.344, 14.376], [4.99, 0.693, 14.678], [10.179, 8.315, 14.281], [2.173, 9.67, 15.036], [6.05, 8.071, 13.376], [2.092, 0.276, 15.318], [0.836, 5.898, 17.105], [5.311, 5.39, 14.685], [2.023, 1.387, 15.57], [7.883, 10.121, 14.979], [7.794, 3.959, 17.181]]}, "run_times": ["melt and quench of 2 cells with the learned potential PET-MAD, 64 runs (165 atoms): 2,053 to 5,381 s each on 4 vCPUs (AMD EPYC, Intel Xeon).", "r²SCAN relaxation, 126 runs (165 atoms): 139 to 1,157 s each on 16 vCPUs (AMD EPYC, Intel Xeon).", "HSE06 single point, 4 runs (165 atoms): 400 to 751 s each on 16 vCPUs (AMD EPYC, Intel Xeon)."]}